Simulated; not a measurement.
{"step": "CH3CHC* → CH2CHC* + H*", "face": "η₂-CuAl(001)", "about": "Part of a network of reactions for the thermal atomic layer deposition of CuAl on itself. The slab was cut from the crystal at rev-vdW-DF2's lattice (a = 12.064, b = 4.085, c = 6.914 Å), and is 11.3 Å thick, with its lowest 70% of atoms held and Al and Cu outermost. That cell is monoclinic, with β = 124.9°. In rev-vdW-DF2 it had the lowest surface energy of 43 endings of 6 low-index faces that aren't polar, each in its smallest cell, at chemical potentials midway between those of the film's equilibria with its two neighbouring solids. In rev-vdW-DF2's tests of this slab with Cl, CO and an adatom, a finer k-mesh than the energies' moved an energy of adsorption by up to 0.02 eV (1.6%), a wider cell (where the site was the same) by 0.01 eV (1.1%), and more held layers by 0.05 eV (3.6%), where the percentages are of those energies' mean size. The film is taken to be this form of the crystal, though it may grow in another, or be amorphous.", "method": "Plane-wave PAW DFT in our DFT code. rev-vdW-DF2 made the structures and vibrations, from starts that learned potentials proposed, and r²SCAN+rVV10, optB88-vdW and RPBE are single points on those structures. optB88-vdW is close kin to rev-vdW-DF2, so their agreement shows little, and RPBE has no dispersion, so it binds large fragments too weakly. A star marks what is adsorbed. Each fragment is alone in its cell on a clean face, where a film that grows is crowded and rough. Energies are electronic, with no zero-point energy unless they say so. The slab is Al60Cu55, with its lowest 80 atoms held, in a cell of 1.23 nm² by 30 Å, with a dipole correction. Its k-mesh is 2×2 shifted for structures and 3×3 shifted for energies, which are extrapolated from a Gaussian smearing of 0.2 eV. Each energy had a search for lower electronic states. rev-vdW-DF2's also tested for a magnet, and the other methods have spin only where it found one. Wavenumbers are with the slab held still, so by the reduced mass the stretch of a bond to one of its atoms is too low, by up to about half where that atom is much the lighter. Reactants and products are each at their lowest found, and apart, from runs that aren't among those timed here. Atoms count as bonded within 1.22 times the sum of their covalent radii plus 0.1 Å, and hollows of different stacking aren't told apart.", "search": "The learned potential PET-MAD began 18 scans and 40 guesses with the bonds half made, and refined the lowest, which it also tried at 24 other places. Another learned potential climbed from 32 copies of the lowest tops. DFT tried 4 of the lowest paths, and a lower one may exist. Moves between sites and conformers are taken to be faster than the step. One calculator jumped between all these structures, which is the likely cause of any warning on its trajectory's energy.", "known_errors": ["Against 15 barriers of small molecules on Ru, Rh, Ir and NiAl, derived from measurements (three are those of functionals that match molecular beams, one of them RPBE), the mean absolute error was 0.41 eV (46% of the mean size) in rev-vdW-DF2, 0.50 (55%) in r²SCAN+rVV10, 0.35 (39%) in optB88-vdW and 0.16 (18%) in RPBE. On average rev-vdW-DF2 put the 7 from the gas 0.56 eV (77%) too low, the 5 splittings on the surface 0.29 eV (31%) too low and the 3 recombinations 0.28 eV (22%) too high. In rev-vdW-DF2, 29 differences between them of over 0.2 eV (0.87 on average) were 58% off, and 86% had the right sign. So rev-vdW-DF2 missed our pass mark (0.2 eV and 25%, with differences under 50% off and 85% right in sign). RPBE met it. Trends between faces are barely tested. No measured case had a halogen, a precursor or a large ligand, or was on Mo or a silicide.", "A random 162 steps were searched again on PET-MAD alone, about three times as hard and from another seed. In rev-vdW-DF2 its top was over 0.1 eV lower (about 14% of a typical barrier) in 24, and that much higher in 11. Only 10 of the lower ones were converged saddles that lead to the products, and those were at most 0.5 eV lower.", "As a test of the program alone, VASP made r²SCAN+rVV10 single points on the same structures for 1099 steps of smaller fragments without spin. Its barriers differed from our DFT code's by a mean 0.004 eV (0.6% of their mean size), and by at most 0.03."], "outcome": "The top is a saddle that was converged on DFT's forces, with a negative curvature along its mode. DFT relaxations from its two sides gave the structures before and after it. Those could stop at 0.05 eV/Å, so either may be a shelf and no true minimum.", "top_above_the_reactants_eV": {"rev-vdW-DF2": 1.15, "r²SCAN+rVV10": 1.24, "optB88-vdW": 1.12, "RPBE": 1.38, "range": "0.26 eV, 21% of their mean size (0.12 eV without RPBE)"}, "reaction_energy_eV": {"rev-vdW-DF2": 0.24, "r²SCAN+rVV10": 0.22, "optB88-vdW": 0.25, "RPBE": 0.62, "range": "0.40 eV, 120% of their mean size (0.03 eV without RPBE)", "signs": "agree"}, "rates": {"about": "By transition-state theory, at kT/h over the highest in free energy of the top and the two sides, with no tunnelling, diffusion or count of equivalent paths. Where two fragments meet, a constant is per site, and is to be multiplied by both coverages. The adsorbate's atoms vibrate harmonically on a rigid slab, with imaginary modes and those under 50 cm⁻¹ raised to that, which understates the entropy of what is loosely bound.", "°C": [200, 300, 400], "forward": {"rev-vdW-DF2_zero_point_change_to_the_top_eV": -0.15, "rev-vdW-DF2_prefactor_over_the_top_at_300_°C_per_s": "9.6e+11", "log10_rate_constant_per_s": {"rev-vdW-DF2": [1.3, 3.2, 4.5], "r²SCAN+rVV10": [0.3, 2.4, 3.8], "optB88-vdW": [1.6, 3.5, 4.8], "RPBE": [-1.1, 1.2, 2.8], "range": [2.7, 2.3, 2.0], "range_without_RPBE": [1.3, 1.1, 1.0]}}, "backward": {"rev-vdW-DF2_zero_point_change_to_the_top_eV": 0.02, "rev-vdW-DF2_prefactor_over_the_top_at_300_°C_per_s": "9.8e+12", "log10_rate_constant_per_s": {"rev-vdW-DF2": [3.1, 4.8, 6.0], "r²SCAN+rVV10": [1.9, 3.8, 5.2], "optB88-vdW": [3.5, 5.2, 6.4], "RPBE": [4.8, 6.2, 7.2], "range": [2.9, 2.4, 2.0], "range_without_RPBE": [1.6, 1.4, 1.2]}}}, "in_rev-vdW-DF2": {"apart": {"CH3CHC*": "C to 2 Al", "CH2CHC*": "C to 1 Al and 2 Cu; C to 1 Al (×2)", "H*": "H to 1 Al"}, "along_the_path": {"before": {"eV_against_the_top_on_the_structures_mesh": -1.16, "parting_C4–H6_Å": 1.1, "bonded": "C to 2 Al"}, "top": {"eV_against_the_top_on_the_structures_mesh": 0.0, "parting_C4–H6_Å": 1.98, "bonded": "C to 2 Al; H to 1 Al"}, "after": {"eV_against_the_top_on_the_structures_mesh": -0.05, "parting_C4–H6_Å": 2.78, "bonded": "C to 2 Al; H to 1 Al"}}, "at_the_top": {"bonds_to_the_slab_Å": {"C1–Al(s)": [1.99, 2.03], "H6–Al(s)": [1.66]}, "own_bonds_Å": {"C1–C2": 1.41, "C2–H3": 1.1, "C2–C4": 1.38, "C4–H5": 1.09, "C4–H7": 1.09}, "bader_charge_e": -1.88, "bader_charges_e": {"C1": -1.32, "C2": 0.0, "H3": 0.0, "C4": -0.05, "H5": 0.02, "H6": -0.58, "H7": 0.04}, "work_function_eV": {"clean": 4.09, "with_it": 4.18}, "largest_move_of_a_slab_atom_Å": 0.59, "wavenumbers_cm-1": "222i 108 138 259 328 369 472 541 628 692 863 928 984 1195 1224 1343 1429 1521 2972 3026 3123", "structure_Å": "C1 0.00 0.00 1.40; C2 0.28 -0.65 2.62; H3 -0.51 -1.21 3.14; C4 1.56 -0.78 3.12; H5 2.39 -0.19 2.70; H6 2.18 -2.12 1.80; H7 1.77 -1.33 4.03; Al(s) 1.36 0.94 0.22; Al(s) -1.60 -0.34 0.27; Al(s) 1.89 -2.57 0.23"}}, "run_times": ["a search for a fragment's poses with the learned potential PET-MAD (122 atoms): 768 s on 16 vCPUs (Intel Xeon).", "a search for a step's saddles with the learned potential PET-MAD (122 atoms): 1,236 s on 16 vCPUs (Intel Xeon).", "rev-vdW-DF2 search for a saddle and its ends in our DFT code, with the learned potential PET-MAD choosing the steps, 2 runs (122 atoms): 494 to 2,334 s each on 16 vCPUs (AMD EPYC, Intel Xeon).", "rev-vdW-DF2 relaxation of a slab in our DFT code (115 atoms): 109 s on 16 vCPUs (Intel Xeon).", "rev-vdW-DF2 single point on a slab in our DFT code, with a search for lower electronic states, 3 runs (115 to 122 atoms): 36 to 521 s each on 16 vCPUs (AMD EPYC).", "r²SCAN+rVV10 single point on a slab in our DFT code, with a search for lower electronic states, 2 runs (115 to 122 atoms): 228 to 287 s each on 16 vCPUs (AMD EPYC).", "optB88-vdW single point on a slab in our DFT code, with a search for lower electronic states, 2 runs (115 to 122 atoms): 121 to 135 s each on 16 vCPUs (Intel Xeon).", "RPBE single point on a slab in our DFT code, with a search for lower electronic states, 2 runs (115 to 122 atoms): 85 to 213 s each on 16 vCPUs (AMD EPYC, Intel Xeon).", "searches for saddles and their ends with a learned potential, and not DFT (122 atoms): 20 s on one shared H100.", "rev-vdW-DF2 force constants of an adsorbate by finite differences in our DFT code, 2 runs (122 atoms): 1,220 to 1,378 s each on 16 vCPUs (Intel Xeon)."]}